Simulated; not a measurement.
{"formula": "Be3Al2Si6O18", "space_group": "P6/mcc", "property": "the electronic and static permittivities, Born charges and optical vibrations at Γ", "method": {"name": "a repeat of the dielectric response, starting from the crystal as relaxed in r²SCAN", "program": "VASP 6.6.1", "run_in": "r²SCAN", "the_first_calculation_was_run_in": "r²SCAN", "as_run": ["VASP calculated the response to a field from finite fields, and the vibrations at Γ from displacements in r²SCAN, for the crystal as our DFT code relaxed it."], "by_quantity": ["birefringence: r²SCAN, of the electrons alone, at long wavelengths; in size", "refractive index: r²SCAN, of the electrons alone, at long wavelengths"], "the_first_calculation_in_general": "Perturbation theory gives the electronic permittivity and, except in most magnets, the Born charges. Where it can't take the ground state's functional, another stands in. Harmonic vibrations give the ions' part. Against measurements, r²SCAN's electronic permittivity was typically 5% off (HSE06's 2%), at worst 31% high or 66% low, and the top frequency 3%. Across 120 crystals, r²SCAN's static permittivity was typically 4% off below 20, and 21% above. Our DFT code gives the electrons' response and force constants. A repeat uses VASP. Our own scripts take slopes where runs give only forces or Berry phases, impose symmetry and sum rules, find the modes, and apply Gonze and Lee's formulas.", "caveats": ["VASP's response to a field is on a fixed k-mesh, and unlike our DFT code's has no test of its own error."]}, "notes": ["VASP calculated the response to a field from finite fields, and the vibrations at Γ from displacements in r²SCAN, for the crystal as our DFT code relaxed it.", "VASP's response to a field is on a fixed k-mesh, and unlike our DFT code's has no test of its own error. We set its finite fields up to 2.5 times as strong as those from which VASP warns of tunnelling."], "structure": {"cell": {"a": 9.215, "c": 9.212}, "sites": [["Be", "6f", 0.5, 0, 0.25], ["Al", "4c", "1/3", "2/3", 0.25], ["Si", "12l", 0.1157, 0.3881, 0], ["O", "12l", 0.0738, 0.7633, 0], ["O", "24m", 0.1453, 0.4991, 0.1454]], "relaxed_in": "r²SCAN", "starting_structure": "a measured one from the Crystallography Open Database"}, "values": {"electronic_permittivity": 2.41, "static_permittivity": 5.3, "refractive_index": 1.553, "birefringence": 0.002, "lowest_optical_vibration_at_Γ_in_cm⁻¹": 130, "highest_vibration_at_Γ_without_the_longitudinal_shift_in_cm⁻¹": 1260, "highest_vibration_at_Γ_with_the_longitudinal_shift_in_cm⁻¹": 1296}, "notes_on_the_results": {"notes": ["Electronic permittivity ε∞, with the ions held: 2.41 in the plane of a and b and 2.41 along c, with a mean of 2.41. Well below the gap and above the vibrations, the mean gives a refractive index of 1.553, and the birefringence is 0.002, with the lower index for a field along c.", "Born charges in e, as means over directions: Be +1.89 (principal values +1.30, +2.15 and +2.23), Al +3.00, Si +3.35 (principal values +3.02, +3.10 and +3.94), O1 −1.77 (principal values −3.19, −1.06 and −1.06), O2 −1.77 (principal values −2.37, −1.82 and −1.11).", "Static permittivity, with the ions free and the cell held: 5.19 in the plane of a and b and 5.44 along c, with a mean of 5.27. Of the 2.86 that the ions add to the mean, 0.66 comes from the vibration at 486 cm⁻¹ (kinetic energy 64% O, 18% Si and 16% Al), 0.31 from that at 513 cm⁻¹ (67% O, 18% Al and 13% Si) and 0.30 from that at 421 cm⁻¹ (68% O, 19% Be and 11% Si). The lowest vibration that adds 0.1 or more is at 363 cm⁻¹ (71% Al and 21% O), and adds 0.22. The polar vibrations' mean frequency, weighted by what each adds and taken over inverse squares, is 501 cm⁻¹. That leaves out those under 257 cm⁻¹, which together add only 0.06.", "Optical vibrations at Γ, without the longitudinal shift, run from 130 to 1260 cm⁻¹, and number 171. The lowest one's kinetic energy is 81% O and 10% Al, and the highest one's 80% O and 16% Si. With the field that a long polar wave brings, the highest frequency in any direction is 1296 cm⁻¹, and that vibration's kinetic energy is 71% O and 27% Si."]}, "run_times": {"this_calculation": ["VASP, r²SCAN finite-field permittivity and Born charges with their ground state (58 atoms, 2×2×2 k-mesh): 1.8 h on 16 vCPUs (AMD EPYC).", "VASP, r²SCAN forces in one displaced cell for Γ phonons, 17 runs (58 atoms, 3×3×3 k-mesh): 7.4 to 18 min each on 16 vCPUs, summing to 3.7 h.", "Together these used 88 vCPU-hours."]}}